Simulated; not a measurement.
{"formula": "Sn2VF6", "space_group": "C2/m", "property": "band gap", "method": {"name": "HSE06, without phonons or spin–orbit coupling, but for the values that name the coupling", "program": "dft", "known_error": "In our tests on 44 magnetic insulators of 3d metals, HSE06 missed the measured gap, mostly an edge of absorption, by 0.7 eV on average, and was usually too wide."}, "notes": ["Whether the gap is direct is judged in the zone of the magnetic cell, which is twice as large as the crystal's primitive cell and folds its bands.", "HSE06 can hold up moments and open a false gap in a compound that is really a metal, as many with one d electron or a mixed valence are.", "That is with the moments along c, and is only an estimate, since a magnet's band edges may be other states in the two methods.", "The remaining notes are on the crystal's structure and ground state.", "r²SCAN+U+rVV10 can choose the wrong magnetic order, or give one to a crystal that really has none."], "caution": "The crystal's structure or ground state is in some doubt; see the notes after the results.", "structure": {"cell": {"a": 9.569, "b": 3.455, "c": 8.131, "beta": 102.05}, "sites": [["Sn", "4i", 0.2104, 0, 0.6936], ["V", "2a", 0, 0, 0], ["F", "4i", 0.1334, 0, 0.2354], ["F", "4i", 0.3514, 0, 0.5163], ["F", "4i", 0.3787, 0, 0.0309]], "relaxed_in": "r²SCAN+U+rVV10 (U = 1 eV on V)", "starting_structure": "a calculated one from the Alexandria database"}, "values": {"band_gap_eV": 2.27, "gap_type": "indirect", "least_direct_gap_eV": 2.36, "band_gap_with_spin_orbit_eV": 2.25, "sizes_of_the_largest_moments_within_atomic_spheres_μB": {"V": 2.24}}, "ground_state": {"method": "r²SCAN+U+rVV10", "program": "dft", "energy_above_hull_meV_per_atom": 105, "band_gap_eV": 1.42, "band_gap_with_spin_orbit_eV": 1.4, "magnetic_order": "antiferromagnetic", "kind_of_order_is_decided_in_this_method": false}, "notes_on_the_results": {"notes": ["The gap with spin–orbit coupling is HSE06's, less the 0.02 eV that the coupling takes from the gap in r²SCAN+U+rVV10 on this structure.", "The remaining notes are on the crystal's structure and ground state.", "The magnetic order is undecided, since the lowest states are too close to rank with confidence.", "The gap depends on the order: in r²SCAN+U+rVV10 and on the same k-points, another state, with a net moment of 3.0 μB per formula unit, has a gap that is 0.12 eV narrower."]}, "run_times": {"this_property": ["HSE06 single point with band energies (18 atoms, 30 k-points, bands at 6 k-points, spin-polarised): 32 s on 16 vCPUs (AMD EPYC)."]}}